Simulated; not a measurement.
{"material": "amorphous SiO₂/largely crystalline HfO₂ with an oxide layer of 50% La and 50% Nb, at 10.9×10¹⁴ cations/cm²", "family": "thinner and thicker dipole layers between amorphous silica and largely crystalline hafnia", "design": {"dopant": "La", "codopant": "Nb", "share": 50, "cations": 12}, "added_cations_1e14_per_cm2": {"La": 5.44, "Nb": 5.44}, "method": "Learned potentials made this structure. NEP89 quenched the two films, and PET-MAD relaxed them, and then, with every mass set to 25 u, melted the middle of the stack at 5000 K, held it at 3200 K for 4.5 ps, cooled it to 1400 K in 9 ps and then to 100 K, and relaxed it. r²SCAN at 500 eV (PAW, Γ point, dipole correction) then relaxed it for up to 12 steps, towards 0.12 eV/Å. Atoms tagged 0 stayed where the potentials put them, and those tagged 2 moved as one body. The undoped stacks' and crystalline oxides' values were calculated beforehand in the DFT code, with the same PAW files. A threshold shift is the vacuum step of a blank, which is the same stack with a layer of HfO₂, less this stack's. The blank's layer has as many cations as this one. What HSE06 adds to the blank is taken from a blank with eight. No cell was tested for whether bonds still join the silica to the hafnia.", "check_against_measurements": "At this dose the method failed its check. With La, Al and Y, mean shifts from the blank were 0.37 V off, where predicting no shift gives 0.29, though the three came out in the measured order. From the stack with no layer, which wasn't the check's zero, they were 0.20 V off. The measured values were interpolated or scaled from other doses, and the other elements and quantities are unchecked at this one. Measured with La alone, in other stacks: −55 mV for each 10¹⁴/cm² (Suarez-Segovia et al., IEEE Electron Device Letters), and −0.35 V from a cap of unknown dose (Sato et al., VLSI Symposium 2008). No measured shift was compared for Nb.", "limits": "There is no silicon channel, gate metal or fixed charge, and the layer was put at the interface by hand. The potentials have no explicit long-range electrostatics. PET-MAD's energies favour large dipoles more than r²SCAN's do, so it probably exaggerates differences between layers. The slab's free faces can set its gap. The melt's height is fixed by an assumed volume for each oxide, which the added thickness mostly repeats.", "note": "This is one small glass. Its step scatters from glass to glass by 0.6 to 1.2 V, depending on the layer, so only the mean of many is a prediction. A state's shares are as the DFT code divides it among the atoms, and another division would give other shares.", "zero_of_the_shifts": "The blank only adds HfO₂ to HfO₂, which should shift nothing, yet its vacuum step lies 0.41 ± 0.05 V from that of the stack with no layer, for an unknown cause. So the zero of these shifts is unsure by about that much, and those from the blank were mostly more negative than the measured ones.", "threshold_shift_of_all_cells_V": {"mean": -0.447, "standard_error": 0.075, "cells": 128, "mean_from_the_stack_with_no_layer": -0.037}, "r2SCAN": {"vacuum_step_hafnia_less_silica_eV": -0.814, "slab_gap_eV": 3.387, "highest_filled_state_shares": {"Si": 0.0, "O": 0.96, "Hf": 0.04, "Nb": 0.0, "La": 0.0}, "lowest_empty_state_shares": {"Si": 0.0, "O": 0.35, "Hf": 0.05, "Nb": 0.58, "La": 0.02}, "threshold_shift_V": -0.71, "largest_force_left_eV_per_angstrom": 0.651, "dopants": {"La": {"effective_coordination_number": 5.08, "oxygen_bond_angstrom": 2.423, "share_of_its_oxygens_on_Si": 0.22, "share_of_its_oxygens_on_Hf": 0.39}, "Nb": {"effective_coordination_number": 4.55, "oxygen_bond_angstrom": 1.921, "share_of_its_oxygens_on_Si": 0.08, "share_of_its_oxygens_on_Hf": 0.46}}, "Si_O_Si_bridges": 45, "oxygens_on_one_Si": 6, "O_O_bonds": 0}, "structure_from_the_learned_potentials": {"cell_angstrom": [10.5, 10.5, 31.0], "elements": "Si O O O O O O O O O Si Si O Si O O O O O Si O O Si Si Si O O Si O O O O O Si Si Si Si O O O Si O Si O O Si O Si O O O O O O O Si Si O O Si O Si Si O O Si O O O O O Si Hf Hf O Hf Hf O O O Hf O Hf O O O O O O O O O O O Hf Hf O O O O O O O O O O O Hf O O O Hf O Hf Hf O Hf O O Hf O Hf Hf O O Hf O O Hf O O Hf Hf O Hf O O O Hf O Hf O O Hf Nb O La O Nb O La O O O O O Nb Nb O O La O O Nb O O O Nb O O O La La O O La O O O O", "tags": "010010000000111110100001100110100011110101010110101010110010011000011110111212122212222222211122112221121221121212111212122211122111212111121221111111111111111111111111111111111111", "positions_angstrom": [[1.001, 0.464, 6.167], [0.038, 7.795, 12.203], [0.733, 9.462, 5.541], [10.414, 1.648, 5.826], [2.249, 9.145, 11.88], [9.079, 9.995, 8.505], [3.467, 5.588, 7.38], [7.79, 6.24, 5.179], [2.524, 7.428, 5.554], [0.857, 7.606, 7.492], [3.625, 1.691, 6.631], [9.263, 5.832, 5.762], [10.254, 10.328, 12.162], [3.731, 9.746, 11.54], [6.993, 0.855, 12.174], [0.285, 4.654, 17.649], [9.398, 2.437, 12.244], [1.061, 4.887, 7.729], [6.312, 1.952, 14.694], [0.24, 6.236, 8.122], [2.949, 3.075, 7.118], [9.174, 3.035, 7.859], [0.988, 7.881, 5.89], [8.452, 3.708, 12.652], [2.973, 1.97, 12.812], [4.939, 6.402, 5.231], [7.831, 2.153, 5.801], [0.643, 9.1, 11.516], [10.48, 6.309, 9.727], [4.55, 7.909, 7.312], [5.298, 1.838, 10.266], [6.599, 3.22, 7.859], [0.977, 0.293, 7.773], [2.572, 4.368, 7.992], [0.024, 1.389, 11.752], [0.046, 0.002, 9.058], [2.38, 4.456, 11.124], [7.261, 8.945, 10.374], [10.41, 6.859, 5.17], [6.948, 7.184, 17.748], [3.802, 6.824, 6.346], [0.099, 1.281, 10.103], [9.294, 2.764, 6.235], [8.557, 4.615, 9.666], [5.089, 1.95, 5.963], [6.068, 7.913, 10.937], [2.905, 4.337, 9.571], [7.906, 3.385, 8.836], [7.792, 2.207, 9.948], [3.947, 0.714, 7.864], [3.815, 0.614, 12.42], [9.305, 6.053, 7.386], [0.588, 9.234, 9.91], [6.349, 5.993, 7.341], [0.733, 1.493, 18.235], [6.693, 2.052, 11.128], [7.565, 9.588, 8.835], [6.233, 4.165, 5.404], [8.417, 4.008, 14.192], [6.339, 5.727, 5.735], [6.504, 0.295, 8.609], [4.972, 0.648, 9.149], [9.89, 5.022, 10.542], [2.498, 0.951, 5.72], [7.126, 8.416, 7.816], [6.422, 2.822, 6.272], [9.533, 4.225, 5.51], [6.523, 6.728, 11.93], [5.519, 7.194, 9.596], [9.758, 6.812, 14.891], [4.09, 10.079, 9.999], [5.906, 7.376, 8.046], [3.545, 9.047, 15.878], [8.663, 1.385, 21.697], [3.11, 6.851, 20.867], [8.833, 6.997, 25.402], [5.363, 10.23, 21.413], [1.829, 8.251, 23.817], [2.784, 7.4, 16.925], [1.832, 0.277, 24.012], [3.582, 9.663, 24.301], [5.331, 8.251, 23.819], [8.852, 4.828, 21.503], [0.085, 5.847, 25.825], [3.581, 3.04, 25.772], [8.832, 5.525, 24.016], [0.082, 8.287, 25.774], [5.33, 3.001, 23.816], [7.078, 3.039, 25.772], [7.081, 8.29, 25.777], [3.583, 0.6, 25.826], [8.091, 6.626, 21.682], [3.493, 4.22, 22.058], [5.331, 8.488, 20.1], [3.582, 4.412, 24.301], [0.082, 9.662, 24.304], [4.227, 5.219, 15.855], [1.573, 9.248, 15.396], [0.082, 3.039, 25.77], [7.081, 0.6, 25.83], [1.832, 3.002, 23.816], [7.264, 9.637, 22.129], [0.166, 4.319, 22.232], [3.582, 5.85, 25.828], [8.109, 8.603, 19.715], [8.831, 8.252, 23.819], [5.334, 0.276, 24.012], [1.902, 8.42, 21.543], [3.585, 9.526, 22.161], [5.331, 5.526, 24.012], [1.681, 3.503, 20.043], [7.081, 9.662, 24.306], [0.177, 7.382, 20.737], [1.833, 6.997, 25.399], [5.298, 3.095, 21.702], [3.757, 7.74, 14.361], [3.537, 7.792, 18.926], [8.831, 0.275, 24.016], [8.581, 2.438, 17.82], [5.332, 1.747, 25.399], [8.256, 0.714, 19.862], [8.832, 1.748, 25.401], [5.331, 6.997, 25.402], [7.08, 5.85, 25.826], [3.601, 1.621, 21.369], [10.29, 3.1, 18.883], [6.495, 1.492, 21.79], [0.082, 0.6, 25.826], [1.833, 1.749, 25.399], [3.302, 0.557, 16.593], [0.091, 9.375, 22.208], [0.028, 6.579, 18.927], [7.08, 4.413, 24.301], [0.186, 1.463, 21.746], [0.083, 4.413, 24.3], [10.129, 7.99, 17.657], [6.992, 4.187, 22.155], [1.557, 5.192, 15.367], [8.875, 8.335, 21.612], [1.834, 5.527, 24.009], [1.765, 2.596, 21.847], [3.578, 8.29, 25.771], [8.831, 3.001, 23.817], [3.298, 4.912, 20.019], [6.607, 8.744, 18.668], [2.979, 3.769, 17.818], [4.809, 5.979, 13.482], [0.742, 4.164, 10.911], [5.825, 5.796, 16.874], [2.692, 5.738, 12.054], [10.399, 10.012, 16.767], [2.298, 9.17, 19.696], [4.755, 8.827, 17.594], [9.146, 5.108, 12.008], [9.251, 5.195, 19.556], [8.682, 0.144, 14.901], [4.731, 1.548, 15.626], [2.532, 5.329, 16.9], [7.427, 10.211, 17.485], [3.467, 2.32, 14.326], [1.423, 7.161, 14.044], [3.24, 3.259, 11.87], [6.584, 6.256, 15.168], [7.182, 1.302, 18.395], [1.995, 6.12, 18.8], [6.879, 4.439, 17.197], [6.907, 8.964, 13.618], [7.095, 0.218, 14.035], [4.816, 3.59, 19.852], [5.632, 0.44, 19.49], [8.918, 2.974, 20.565], [9.001, 5.022, 16.064], [3.292, 1.606, 18.767], [4.849, 8.599, 11.814], [5.214, 10.274, 15.089], [8.406, 7.34, 13.232], [1.394, 1.705, 12.559], [6.938, 3.443, 12.007], [5.49, 1.973, 17.349], [4.516, 5.961, 18.523]]}, "structure_after_r2SCAN": {"cell_angstrom": [10.5, 10.5, 31.0], "elements": "Si O O O O O O O O O Si Si O Si O O O O O Si O O Si Si Si O O Si O O O O O Si Si Si Si O O O Si O Si O O Si O Si O O O O O O O Si Si O O Si O Si Si O O Si O O O O O Si Hf Hf O Hf Hf O O O Hf O Hf O O O O O O O O O O O Hf Hf O O O O O O O O O O O Hf O O O Hf O Hf Hf O Hf O O Hf O Hf Hf O O Hf O O Hf O O Hf Hf O Hf O O O Hf O Hf O O Hf Nb O La O Nb O La O O O O O Nb Nb O O La O O Nb O O O Nb O O O La La O O La O O O O", "tags": "010010000000111110100001100110100011110101010110101010110010011000011110111212122212222222211122112221121221121212111212122211122111212111121221111111111111111111111111111111111111", "positions_angstrom": [[1.001, 0.464, 6.167], [0.08, 7.626, 12.11], [0.733, 9.462, 5.541], [10.414, 1.648, 5.826], [2.222, 9.043, 11.777], [9.079, 9.995, 8.505], [3.467, 5.588, 7.38], [7.79, 6.24, 5.179], [2.524, 7.428, 5.554], [0.857, 7.606, 7.492], [3.625, 1.691, 6.631], [9.263, 5.832, 5.762], [10.138, 10.126, 12.069], [3.715, 9.604, 11.468], [6.867, 0.817, 12.134], [0.104, 4.019, 17.558], [9.35, 2.307, 12.224], [1.061, 4.887, 7.729], [6.061, 1.787, 14.712], [0.24, 6.236, 8.122], [2.949, 3.075, 7.118], [9.174, 3.035, 7.859], [0.988, 7.881, 5.89], [8.469, 3.633, 12.664], [2.871, 1.752, 12.786], [4.939, 6.402, 5.231], [7.831, 2.153, 5.801], [0.634, 8.956, 11.43], [10.473, 6.273, 9.725], [4.55, 7.909, 7.312], [5.267, 1.867, 10.229], [6.599, 3.22, 7.859], [0.977, 0.293, 7.773], [2.572, 4.368, 7.992], [-0.061, 1.223, 11.752], [0.054, -0.054, 9.044], [2.336, 4.271, 11.089], [7.249, 8.958, 10.368], [10.41, 6.859, 5.17], [6.824, 6.77, 17.576], [3.802, 6.824, 6.346], [0.096, 1.189, 10.112], [9.294, 2.764, 6.235], [8.524, 4.624, 9.669], [5.089, 1.95, 5.963], [6.107, 7.863, 10.9], [2.921, 4.269, 9.56], [7.906, 3.385, 8.836], [7.778, 2.201, 9.944], [3.947, 0.714, 7.864], [3.791, 0.445, 12.386], [9.305, 6.053, 7.386], [0.581, 9.134, 9.829], [6.349, 5.993, 7.341], [0.637, 0.953, 18.192], [6.656, 2.054, 11.112], [7.565, 9.588, 8.835], [6.233, 4.165, 5.404], [8.48, 3.851, 14.215], [6.339, 5.727, 5.735], [6.504, 0.295, 8.609], [4.975, 0.649, 9.143], [9.871, 4.988, 10.545], [2.498, 0.951, 5.72], [7.126, 8.416, 7.816], [6.422, 2.822, 6.272], [9.533, 4.225, 5.51], [6.724, 6.732, 11.861], [5.578, 7.104, 9.58], [9.688, 7.119, 14.915], [4.152, 10.026, 9.97], [5.906, 7.376, 8.046], [3.453, 8.735, 15.817], [8.559, 0.641, 21.503], [2.951, 6.352, 20.706], [8.676, 6.371, 25.26], [5.232, 9.614, 21.307], [1.672, 7.626, 23.676], [2.692, 6.98, 16.77], [1.675, -0.349, 23.87], [3.425, 9.038, 24.159], [5.174, 7.626, 23.678], [8.663, 4.134, 21.443], [-0.072, 5.222, 25.683], [3.425, 2.415, 25.631], [8.675, 4.899, 23.874], [-0.075, 7.661, 25.632], [5.173, 2.375, 23.674], [6.921, 2.414, 25.63], [6.924, 7.664, 25.635], [3.426, -0.026, 25.684], [7.969, 5.973, 21.507], [3.374, 3.68, 21.956], [5.186, 7.889, 19.984], [3.425, 3.786, 24.159], [-0.075, 9.036, 24.162], [4.104, 4.944, 15.576], [1.468, 8.868, 15.325], [-0.074, 2.413, 25.628], [6.924, -0.026, 25.689], [1.675, 2.376, 23.674], [7.127, 9.016, 21.988], [0.053, 3.678, 22.076], [3.426, 5.224, 25.686], [7.991, 7.998, 19.586], [8.674, 7.626, 23.678], [5.177, -0.35, 23.87], [1.736, 7.917, 21.377], [3.429, 8.951, 22.03], [5.174, 4.9, 23.871], [1.688, 3.029, 19.842], [6.924, 9.036, 24.164], [0.079, 6.785, 20.674], [1.676, 6.371, 25.258], [5.148, 2.455, 21.56], [3.666, 7.582, 14.2], [3.414, 7.267, 18.735], [8.674, -0.35, 23.875], [8.4, 1.909, 17.708], [5.176, 1.121, 25.258], [8.216, 0.036, 19.688], [8.675, 1.122, 25.259], [5.174, 6.371, 25.26], [6.923, 5.225, 25.684], [3.47, 1.066, 21.235], [10.054, 2.477, 18.763], [6.383, 0.877, 21.637], [-0.074, -0.026, 25.685], [1.676, 1.123, 25.257], [3.17, 0.194, 16.518], [-0.115, 8.877, 22.042], [0.007, 5.803, 18.931], [6.923, 3.787, 24.159], [0.096, 0.952, 21.38], [-0.074, 3.787, 24.158], [9.907, 6.967, 17.528], [6.777, 3.605, 22.054], [1.257, 4.925, 15.316], [8.732, 7.682, 21.464], [1.678, 4.901, 23.868], [1.602, 2.106, 21.678], [3.421, 7.665, 25.629], [8.674, 2.375, 23.676], [3.25, 4.428, 19.984], [6.477, 8.268, 18.594], [2.962, 3.048, 17.114], [4.932, 5.97, 13.282], [0.703, 4.072, 10.839], [5.726, 5.418, 16.667], [2.705, 5.517, 12.045], [10.02, 9.062, 16.435], [2.153, 8.627, 19.525], [4.649, 8.386, 17.491], [9.182, 5.028, 12.038], [9.189, 4.49, 19.541], [8.408, -0.417, 14.616], [4.496, 1.391, 15.692], [2.477, 4.776, 16.675], [7.323, 9.682, 17.327], [3.283, 2.109, 14.301], [1.432, 6.836, 13.935], [3.087, 2.992, 11.772], [6.472, 6.095, 15.035], [7.056, 0.756, 18.283], [1.982, 5.448, 18.574], [6.846, 4.099, 16.886], [6.464, 8.89, 13.373], [6.766, 0.068, 13.949], [4.682, 3.078, 19.734], [5.603, -0.223, 19.392], [8.602, 2.33, 20.479], [9.035, 5.036, 16.02], [2.947, 1.074, 18.67], [4.721, 8.343, 11.665], [5.046, 10.118, 15.059], [8.435, 7.749, 13.19], [1.296, 1.438, 12.593], [6.938, 3.422, 12.018], [5.418, 1.512, 17.392], [4.426, 5.43, 18.322]]}, "run_times": ["melt and quench of 2 cells with the learned potential PET-MAD, 64 runs (180 atoms): 2,250 to 5,180 s each on 4 vCPUs (AMD EPYC, Intel Xeon).", "r²SCAN relaxation, 128 runs (180 atoms): 137 to 967 s each on 16 vCPUs (AMD EPYC, Intel Xeon).", "HSE06 single point, 4 runs (180 atoms): 591 to 1,078 s each on 16 vCPUs (AMD EPYC, Intel Xeon)."]}